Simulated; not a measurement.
{"formula": "HfTi4Os", "space_group": "C2/m", "property": "orbital make-up of the electronic states", "method": {"name": "r²SCAN, with Löwdin's projections of the states", "program": "our DFT code", "known_error": "In our tests on 61 crystals, our DFT code and VASP agreed within 0.05 eV on a centre and 1 point on a share nine times in ten, but another choice of orbitals often changes a share by 10 to 60% of itself, and typically moves a centre by 0.1 eV, or by 0.3 for an early metal's d and 0.7 for a metal's p."}, "notes": ["Our DFT code projects the states on free atoms' orbitals, made orthogonal by Löwdin's method, and our own script averages over energy, so counts and shares are approximate.", "A shell's centre is the mean energy of the middle 80% of its filled states, over all its element's atoms, and its marks are the means around their 10% and 90% points. Its count includes its share of the bonds, so a formally empty shell has one too.", "Energies are from the Fermi level, and states are counted down to −12 eV, or −17 for Hf 5d and Ti 3d. A shell may have gaps between its marks, so its centre is a mean and needn't be a level. Weight in a distant band can pull a mark far out, and the centre too.", "Densities of states are of both spins, and are converged to about 5%, except beside narrow peaks and in dips. Those at the Fermi level are averaged over about 0.1 eV, so beside a steep edge they take in its tail.", "The rest of the states lies in shells that aren't named, such as most elements' outer s, or in no orbital, as between the atoms. Most metals' empty p shells aren't projected on, so their neighbours' counts and shares take in part of that weight.", "These states are calculated without spin–orbit coupling, which would split Hf 5d and Os 5d."], "values": {"filled_shells": {"Hf 5d": {"electrons_per_atom": 3.2, "centre_eV": -1.95, "lower_mark_eV": -3.7, "upper_mark_eV": -0.6}, "Ti 3d": {"electrons_per_atom": 2.9, "centre_eV": -1.53, "lower_mark_eV": -3.5, "upper_mark_eV": -0.3}, "Os 5d": {"electrons_per_atom": 7.1, "centre_eV": -2.9, "lower_mark_eV": -3.8, "upper_mark_eV": -1.7}}, "states_at_the_fermi_level_per_eV_per_atom": 0.78, "mean_states_per_eV_per_atom_in_ranges_from_the_fermi_level": {"−1.5 to 0 eV": 1.09, "−0.3 to 0 eV": 0.85, "0 to 0.3 eV": 1.02, "0 to 1.5 eV": 1.04}, "shares_at_the_fermi_level_percent": {"Ti 3d": 71, "Hf 5d": 10, "Os 5d": 3, "the rest": 16}, "states_at_the_fermi_level_per_eV_per_atom_of_its_element": {"Hf 5d": 0.47, "Ti 3d": 0.83, "Os 5d": 0.12}}, "structure": {"cell": {"a": 9.799, "b": 4.505, "c": 5.56, "beta": 123.23}, "sites": [["Hf", "2a", 0, 0, 0], ["Ti", "4i", 0.2952, 0, 0.6453], ["Ti", "4i", 0.3474, 0, 0.1893], ["Os", "2c", 0, 0, 0.5]], "relaxed_in": "r²SCAN", "starting_structure": "a calculated one from the Alexandria database"}, "ground_state": {"method": "r²SCAN", "program": "our DFT code", "energy_above_hull_meV_per_atom": 11, "magnetic_order": "none"}, "notes_on_the_results": {"notes": ["Within 1.5 eV of the Fermi level the density of states, per eV and atom and averaged over about 0.1 eV, is highest (1.42) at +0.70 eV. Within 1.5 eV of the Fermi level it is lowest (0.78) at +1.10 eV."]}, "run_times": {"this_property": ["Our DFT code, r²SCAN single point with density of states (6 atoms, 10×10×10 k-mesh, 19×19×19 k-mesh for the density of states): 66 s on 16 vCPUs (Intel Xeon)."]}}